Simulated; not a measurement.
{"formula": "TlPbBr2Cl", "space_group": "Cmcm", "property": "band gap", "method": {"name": "HSE06, without phonons or spin–orbit coupling, but for the values that name the coupling", "program": "dft", "known_error": "In our tests on 56 compounds of Tl, Pb or Bi, HSE06 without spin–orbit coupling missed the measured gap by 0.5 eV on average, and was usually too wide."}, "notes": ["HSE06's band edges were sought on its k-mesh, at points where the ground state's bands lie at or near their edges, and where its own levels pointed to a narrower gap. So a place that symmetry doesn't fix is usually taken from those bands, and is only rough.", "The change that spin–orbit coupling makes to the gap is from HSE06 made self-consistent with it.", "If this is a halide perovskite, its gap with the coupling is far too narrow: in our tests by 0.5 eV with germanium, and in static cubic cells by 1.1 to 2.1 with tin and 1.5 with lead.", "Coordinates of k are in the reciprocal axes of the conventional cell."], "values": {"band_gap_eV": 3.41, "gap_type": "indirect", "valence_top_at": "near k = (0.26, 0, 0)", "conduction_bottom_at": "near k = (0, 1, 0.13)", "least_direct_gap_eV": 3.51, "least_direct_gap_at": "zone-boundary point k = (0, 1, 0)", "band_gap_with_spin_orbit_eV": 2.83, "gap_type_with_spin_orbit": "direct, or nearly so", "least_direct_gap_with_spin_orbit_eV": 2.83}, "structure": {"cell": {"a": 4.378, "b": 14.022, "c": 10.629}, "sites": [["Tl", "4c", 0, 0.2609, 0.25], ["Pb", "4a", 0, 0, 0], ["Br", "8f", 0, 0.3568, 0.557], ["Cl", "4c", 0, 0.9238, 0.25]], "relaxed_in": "r²SCAN+rVV10", "starting_structure": "a calculated one, made by putting other elements into a structure from the Materials Project or the Crystallography Open Database and relaxing it with the learned potential PET-OMat"}, "ground_state": {"method": "r²SCAN+rVV10", "program": "dft", "energy_above_hull_meV_per_atom": 19, "band_gap_eV": 2.97, "band_gap_with_spin_orbit_eV": 2.38, "magnetic_order": "none"}, "run_times": {"this_property": ["HSE06 single point with band energies, 2 runs (10 atoms): 15 s (12 k-points, bands at 2 k-points) and 24 s (48 k-points, bands at 4 k-points) on 16 vCPUs.", "HSE06+SOC single point with band energies (10 atoms, 12 k-points, bands at 2 k-points): 69 s on 16 vCPUs (Intel Xeon).", "Together these used 29 vCPU-minutes."]}}